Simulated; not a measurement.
{"formula": "C4H8Cl4O2Te", "space_group": "Cmcm", "property": "effective masses", "method": {"name": "r²SCAN+rVV10 without spin–orbit coupling or phonons, as the bare bands' conductivity masses, averaged over each edge's carriers at 300 K", "program": "The DFT code and BoltzTraP2 26.3.1", "known_error": "We have no test on crystals of molecules, whose masses depend strongly on the functional, and whose real carriers often hop as small polarons."}, "notes": ["A carrier's mass is the harmonic mean over directions.", "The distance to the next band is the least at one k-point, among the states within 0.1 eV of the edge.", "Spin–orbit coupling on its heavy atoms can change the masses markedly.", "Coordinates of k are in the reciprocal axes of the conventional cell.", "The remaining notes are on the crystal's structure and ground state.", "In a crystal of molecules, the gap in r²SCAN+rVV10 was typically 35 to 45% narrower than by G₀W₀ in our tests.", "With spin–orbit coupling a gap in r²SCAN+rVV10 is usually too narrow, so it needn't be nearer the real one than the gap without."], "caution": "Some of these results are doubtful; see the notes after them.", "values": {"electron_mass_mₑ": 1.6, "electron_masses_by_direction_mₑ": {"along c": 0.6, "along b": 7.7, "along a": 15}, "electron_density_of_states_mass_mₑ": 3.2, "effective_density_of_conduction_states_at_300_K_per_cm3": 1.4e+20, "conduction_bottom_at": "Γ", "distance_to_the_next_conduction_band_eV": 0.26, "hole_mass_mₑ": 2.1, "hole_masses_by_direction_mₑ": {"along c": 1.0, "along b": 4.1, "along a": 4.7}, "hole_density_of_states_mass_mₑ": 4.4, "effective_density_of_valence_states_at_300_K_per_cm3": 2.4e+20, "valence_top_at": "near k = (0.01, 0.75, 0)", "distance_to_the_next_valence_band_eV": 0.19}, "structure": {"cell": {"a": 9.54, "b": 7.779, "c": 13.347}, "sites": [["C", "16h", 0.1234, 0.0791, 0.0326], ["H", "16h", 0.1245, 0.1954, 0.5138], ["H", "16h", 0.2132, 0.078, 0.0831], ["O", "8f", 0, 0.0803, 0.0945], ["Te", "4c", 0, 0.2866, 0.25], ["Cl", "8f", 0, 0.4944, 0.1209], ["Cl", "8g", 0.2379, 0.8004, 0.25]], "relaxed_in": "r²SCAN+rVV10", "starting_structure": "a measured one from the Crystallography Open Database"}, "ground_state": {"method": "r²SCAN+rVV10", "program": "dft", "energy_above_hull_meV_per_atom": 178, "magnetic_order": "none"}, "notes_on_the_results": {"notes": ["With spin–orbit coupling the conduction bottom is at a point near k = (0.5, 0, 0), so the electrons' masses may differ from these.", "The remaining notes are on the crystal's structure and ground state.", "Its volume ends 7% smaller than in the measured structure from which it began. The calculation leaves out thermal and zero-point expansion.", "The crystal's relaxation began in space group P2_1/m with 38 atoms in the primitive cell, and ended within 0.03 Å of the higher symmetry of space group Cmcm."]}, "run_times": {"this_property": ["r²SCAN+rVV10 single point with band energies, 7 runs (38 atoms, 18 k-points): from 7 s (bands at 1 k-point) to 74 s (bands at 320 k-points) on 16 vCPUs, summing to 4.6 min.", "BoltzTraP2, band interpolation and Boltzmann transport (38 atoms, 6 bands, 798 irreducible k-points): 17 s on 4 vCPUs (Intel Xeon).", "Together these used 74 vCPU-minutes."]}}